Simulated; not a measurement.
{"series": "The resistivity of foreign atoms on the Al site of PtAl", "what_changes": "the foreign element", "about": "These values are gathered from the members' own records, and the series may have further members that aren't given here. A pair of members is compared in the methods that have both. The methods disagree on it if two put it in opposite orders, each by more than any stated margin, and it's otherwise too close to tell if one is within that margin. Signs are counted likewise. A percentage is null where the mean size is within the margin. Agreement between methods doesn't show that they're right.", "quantities": [{"quantity": "the added resistivity in the dilute limit, in µΩ·cm per at.%, as a mean over directions", "methods_and_checks": ["The cold residual resistivity of a lone relaxed defect, by plane-wave PAW DFT, with no spin–orbit coupling. This method passed its lab check on elemental metals. The main method differed from the measured residual resistivities of 67 solutes and vacancies, in 12 elemental metals, by 30% on average, where our limit for passing is 35%. The 6 vacancies were off by a factor of 1.6 on average (5 too high), and the 12 solutes in cobalt by a factor of 1.6 on average (11 too low). The worst was a magnetic solute, too low by a factor of 4.9 in r²SCAN, but within a quarter in three other functionals. The main method differed from 6 less certain values, among them Ru's only two, by a factor of 2.3 on average. We found no measurement for Rh, Ir or a compound."], "members": [{"member": "C bound to a vacancy on the Al site", "note": "Defects add very much in this crystal, as they do in semimetals. The value is only the slope at vanishing concentration, with the pure, cold crystal's Fermi level. A whole at.% would shift and blur the bands, and may add far less, as it may at room temperature. Spin–orbit coupling, which these values lack, raises the small cell's by 42%.", "r²SCAN": 47.6, "PBEsol": 45.0, "RPBE": 56.6, "LAK": 51.6}, {"member": "N bound to a vacancy on the Al site", "note": "Defects add very much in this crystal, as they do in semimetals. The value is only the slope at vanishing concentration, with the pure, cold crystal's Fermi level. A whole at.% would shift and blur the bands, and may add far less, as it may at room temperature. Spin–orbit coupling, which these values lack, raises the small cell's by 16%. In r²SCAN it's only metastable, since the same atoms are 0.37 eV lower as a pair: N near the Al site, with its atom gone and one or more others displaced. Another form lies within 0.04 eV, and may be the real one.", "r²SCAN": 126.0, "PBEsol": 120.0, "RPBE": 114.0, "LAK": 137.0}, {"member": "O bound to a vacancy on the Al site", "note": "Defects add very much in this crystal, as they do in semimetals. The value is only the slope at vanishing concentration, with the pure, cold crystal's Fermi level. A whole at.% would shift and blur the bands, and may add far less, as it may at room temperature. Spin–orbit coupling, which these values lack, raises the small cell's by 15%. In r²SCAN it's only metastable, since the same atoms are 1.19 eV lower as a pair: O at a vacancy of Pt, near Pt on the Al site.", "r²SCAN": 140.0, "PBEsol": 140.0, "RPBE": 129.0, "LAK": 144.0}, {"member": "Cl", "note": "Defects add very much in this crystal, as they do in semimetals. The value is only the slope at vanishing concentration, with the pure, cold crystal's Fermi level. A whole at.% would shift and blur the bands, and may add far less, as it may at room temperature.", "r²SCAN": 182.0, "PBEsol": 168.0, "RPBE": 120.0, "LAK": 198.0}], "agreement": {"margin": 0.1, "all methods": {"on_each_member's_sign": {"agree": 4, "disagree": 0}, "on_each_pair's_order": {"agree": 5, "disagree": 1}}, "PBEsol against r²SCAN": {"on_each_member's_sign": {"agree": 4, "disagree": 0}, "on_each_pair's_order": {"agree": 6, "disagree": 0}, "mean_difference": -5.65, "mean_absolute_difference_as_percent_of_the_mean_size": 4.6, "mean_absolute_difference_in_changes_between_members_as_percent_of_their_mean_size": 10.9}, "RPBE against r²SCAN": {"on_each_member's_sign": {"agree": 4, "disagree": 0}, "on_each_pair's_order": {"agree": 5, "disagree": 1}, "mean_difference": -19.0, "mean_absolute_difference_as_percent_of_the_mean_size": 19.0, "mean_absolute_difference_in_changes_between_members_as_percent_of_their_mean_size": 51.3}, "LAK against r²SCAN": {"on_each_member's_sign": {"agree": 4, "disagree": 0}, "on_each_pair's_order": {"agree": 6, "disagree": 0}, "mean_difference": 8.75, "mean_absolute_difference_as_percent_of_the_mean_size": 7.1, "mean_absolute_difference_in_changes_between_members_as_percent_of_their_mean_size": 10.3}}}]}